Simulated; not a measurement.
{"formula": "CaAl4", "space_group": "I4/mmm", "property": "surface energy and work function", "of": {"face": "(0 0 1)", "termination": "half a plane of Ca, with Al at 1.27 Å beneath it as cut"}, "method": {"name": "r²SCAN on a slab", "program": "dft", "known_error": "In our r²SCAN tests, work functions were 0.2 eV too low on average and up to 0.7 (37 faces of 16 crystals), and five elements' mean surface energies within 21% of measurement; compounds' are untested."}, "notes": ["The surface stress is rough: in our test on one face of a metal, it went from 0.8 to 1.9 N/m with the mesh and the thickness.", "The cut leaves half of one plane on each side, and a face that ends in a whole plane can have very different values.", "The cut breaks 42.6 Ca–Al (3.32 to 3.54 Å) and 5.3 Al–Al (2.55 Å) bonds per nm², for the two new faces together.", "The slab is bare and stoichiometric. A learned potential (PET-OMat) chose its cut and starting positions, from which r²SCAN relaxed it. A reconstruction may have been missed, and no other thickness was tried."], "values": {"surface_energy_J_per_m2": 0.97, "work_function_eV": 3.61, "tensile_surface_stress_averaged_over_directions_N_per_m": 3.1, "outer_atoms_move_out_from_slab_middle_A": {"Ca": -0.19}}, "structure": {"cell": {"a": 4.335, "c": 11.195}, "sites": [["Ca", "2a", 0, 0, 0], ["Al", "4d", 0, 0.5, 0.25], ["Al", "4e", 0, 0, 0.3862]], "relaxed_in": "r²SCAN", "starting_structure": "a calculated one from the Materials Project", "slab": {"atoms": 30, "thickness_A": 16.8, "surface_cell": {"a": 4.33, "b": 8.67, "gamma": 90.0}}}, "ground_state": {"method": "r²SCAN", "program": "dft", "energy_above_hull_meV_per_atom": 0, "magnetic_order": "none"}, "run_times": {"this_property": ["The learned potential PET-OMat, first guess at the structure, which DFT may not use (5 atoms): 15 s on 4 vCPUs (Intel Xeon).", "The learned potential PET-OMat, screening and relaxations of candidate slabs, 3 runs (at most 112 atoms): from 28 s (1 face) to 3.0 min (12 faces) on 16 vCPUs, summing to 4.2 min.", "r²SCAN relaxation in a fixed cell, 4 runs (cell with vacuum): from 21 s (20 atoms, 81 k-points, 4 steps) to 36 s (40 atoms, 27 k-points, 5 steps) on 16 vCPUs (AMD EPYC), summing to 1.8 min.", "r²SCAN single point, 6 runs: from 14 s (10 atoms, 1,105 k-points) to 38 s (40 atoms, 65 k-points, cell with vacuum) on 16 vCPUs (AMD EPYC), summing to 2.4 min.", "r²SCAN single point, 2 runs (5 atoms): 27 s (2,873 k-points) and 32 s (2,025 k-points) on 4 vCPUs (AMD EPYC).", "Together these used 2.3 vCPU-hours.", "These runs were for 4 cuts of its faces together."]}}